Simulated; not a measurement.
{"formula": "Y3Mn4Ge4", "space_group": "Immm", "property": "magnetic moments under pressure", "method": {"name": "r²SCAN, from cells of slightly less and more volume with the shape and atoms relaxed, at 0 K", "program": "dft", "known_error": "In our tests of r²SCAN on three strongly magnetic metals, the net moment's fall with pressure was within 12% of the measured one in two of them, but three times too small in YFe₂, and in 29 crystals whose d ln m/d ln V was 1 or more, another meta-GGA found no magnetic order in half, and typically differed by a factor of two in the rest."}, "notes": ["r²SCAN can give V, Cr or Mn moments that are too large, or that the real metal lacks, and may then make it far too soft. In one test, on ten metals in which a third or more of the atoms were of those elements and had at least 1 μB, three bulk moduli were 24 to 43% below the measured ones, and the rest within 18%.", "The remaining notes are on the crystal's structure and ground state.", "r²SCAN can give a metal moments that are too large, or that the real one lacks, and can choose the wrong order.", "r²SCAN's large moments on Mn made several metals' volumes over 5% too large in our tests."], "values": {"log_moment_slope_with_log_volume": 0.56, "hydrostatic_bulk_modulus_GPa": 86.3}, "structure": {"cell": {"a": 4.21, "b": 7.116, "c": 13.907}, "sites": [["Y", "2a", 0, 0, 0], ["Y", "4j", 0.5, 0, 0.3767], ["Mn", "8l", 0, 0.3093, 0.3254], ["Ge", "4h", 0, 0.1908, 0.5], ["Ge", "4i", 0, 0, 0.2196]], "relaxed_in": "r²SCAN", "starting_structure": "a calculated one from the Alexandria database"}, "ground_state": {"method": "r²SCAN", "program": "dft", "energy_above_hull_meV_per_atom": 0, "magnetic_order": "antiferromagnetic"}, "notes_on_the_results": {"notes": ["With 2% less and more volume (steps of 0.02 in ln V), and the shape and atoms relaxed, in the same magnetic order, the pressure changes by +1.80 and −1.65 GPa, which is a bulk modulus of 86.3 GPa. Each 1% of volume changes a by 0.27%, b by 0.42% and c by 0.32%.", "The integral of the spin density's size, which is 1.54 μB per atom, changes by −1.15% when squeezed and by +1.11% when stretched, so d ln m/d ln V is 0.56."]}, "run_times": {"this_property": ["r²SCAN relaxation in a fixed cell, 6 runs (11 atoms, 432 k-points, spin-polarised): from 45 s (2 steps) to 68 s (3 steps) on 16 vCPUs (Intel Xeon), summing to 5.4 min."]}}